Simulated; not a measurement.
{"material": "amorphous La₀.₆Ta₀.₄O₁.₉ on GaAs", "family": "amorphous insulators on silicon, germanium and other cubic channels", "design": {"channel": "GaAs", "host": "La", "guest": "Ta", "share": 0.4, "nitrogen": 0}, "what": "one periodic stack of amorphous La₀.₆Ta₀.₄O₁.₉ and GaAs(001), with two interfaces", "formula": "Ga48La24Ta16As40O88", "method": "A stack is periodic, with two abrupt interfaces on GaAs(001), and has no native oxide, interlayer, hydrogen or fixed charge. Both of the channel's faces end in Ga. The insulator has just enough extra anions to take the electrons of the faces' cut bonds. The insulator was melted and quenched between the faces by the learned potential PET-MAD, with every mass set to 25 u, under restraints that keep the channel whole, its back bonds free of anions, the anions apart and the film unpolarised. Then r²SCAN relaxed it for up to about eight steps at one k-point, with the channel's inner planes held, and lined up the two sides by the potentials at their atoms. The insulator's edges are medians over 6 cells of the glass alone, which PET-MAD quenched and r²SCAN relaxed. They are from PBE0 with 1/ε∞ of exact exchange, in one snapshot of PET-MAD's zero-point and 300 K vibrations. The channel's edges are HSE06's at r²SCAN's lattice, with the valence edge raised as spin–orbit coupling raises r²SCAN's. The code is our DFT code, but for the channel's lattice and spin–orbit shift and the glass's ε∞, which are VASP's.", "check_against_measurements": {"summary": "This method failed its check, against internal photoemission from one group on 12 channels and photoemission from seven groups on silicon. Between channels, a change in the insulator's conduction edge over the channel's valence edge was 0.68 eV off (root mean square), where 0.5 was allowed and predicting no change gives 0.70. A change of insulator was 0.69 eV off for electrons, against 0.64, and 0.87 for holes, against 0.92. Without silica, both were about twice as far off as predicting no change. Against internal photoemission, the conduction edges of insulators other than silica lay 0.5 eV too low on silicon, on average, and 0.5 eV too high on germanium. Barriers for holes were 0.7 eV too high on average, and Al₂O₃'s and HfO₂'s on silicon 0.9 to 2.3 eV too high. Nine of the alloy channels weren't compared, SiGe among them. The channel's gap, which the barrier for electrons subtracts, is unchecked, as are the density, the permittivity and the bonds.", "properties": {}}, "caveats": ["The potential feels no long-range field, and it sets where the ions near the interface end up, and so the interface's dipole. Melting eight pairs again in r²SCAN moved their mean barriers by up to 0.7 eV, and the standard errors leave that out.", "A stack has a gap if r²SCAN gives it over 0.3 eV at its one k-point. The others are averaged in, and the mean is unsound if they are the majority.", "By our own rule, a cell is partly crystallised if its cations' strongest Bragg peak is over half a perfect crystal's. Glassy ones have 0.15 to 0.4 of it, and some lie between.", "The hybrid's gaps of these glasses can miss those of real films by about 2 eV either way. Silica's is 9.9 eV against a measured 8.9 (Afanas'ev and Stesmans, 2000)."], "against_photoemission": "This very pair wasn't compared. In the check's AlLaO₃ on GaAs, the insulator's conduction edge over the channel's valence edge is 0.48 eV above one group's measured value, and the barrier for holes is 0.13 eV below what follows from that group's gap of the insulator. This design may miss by another amount.", "this_stack": {"electron_barrier_ev": 1.941, "hole_barrier_ev": 2.701, "r2scan_gap_at_one_k_point_ev": 1.785}, "mean_of_all_stacks": {"electron_barrier_ev": 2.02, "hole_barrier_ev": 2.621, "percent_with_a_gap": 100.0}, "partly_crystallised": false, "strongest_bragg_peak_of_the_cations": 0.274, "mean_atom_of_the_channel_faces": {"bonds_to_insulator_anions": 1.938, "bonds_to_insulator_cations": 0.062, "bonds_along_the_face": 0.0, "share_with_under_four_bonds": 0.062}, "largest_force_left_ev_angstrom": 0.127, "quench_ps": 14.1, "structure_from_learned_potential": {"lattice_angstrom": [[11.336, 0.0, 0.0], [0.0, 11.336, 0.0], [0.0, 0.0, 32.311]], "sites_fractional": [["Ga", 0.0034, 0.0187, 0.4413], ["Ga", 0.2123, 0.2398, 0.4396], ["Ga", 0.005, 0.4902, 0.4319], ["Ga", 0.2145, 0.7108, 0.4385], ["Ga", 0.4757, 0.9803, 0.4387], ["Ga", 0.7914, 0.297, 0.4394], ["Ga", 0.516, 0.5266, 0.4419], ["Ga", 0.7315, 0.7419, 0.4403], ["As", 0.1268, 0.3702, 0.3878], ["As", 0.3696, 0.131, 0.4005], ["As", 0.1185, 0.873, 0.4], ["As", 0.3722, 0.624, 0.3947], ["As", 0.628, 0.3832, 0.3993], ["As", 0.8678, 0.1287, 0.3968], ["As", 0.6225, 0.8794, 0.3955], ["As", 0.8721, 0.629, 0.3971], ["Ga", 0.9955, 0.2444, 0.3498], ["Ga", 0.249, 0.9988, 0.3535], ["Ga", 0.9979, 0.7517, 0.3523], ["Ga", 0.2535, 0.5006, 0.3493], ["Ga", 0.5021, 0.2522, 0.3538], ["Ga", 0.7487, 0.0028, 0.3514], ["Ga", 0.4979, 0.7501, 0.3511], ["Ga", 0.749, 0.5034, 0.3518], ["As", 0.125, 0.125, 0.307], ["As", 0.375, 0.375, 0.307], ["As", 0.125, 0.625, 0.307], ["As", 0.375, 0.875, 0.307], ["As", 0.625, 0.125, 0.307], ["As", 0.875, 0.375, 0.307], ["As", 0.625, 0.625, 0.307], ["As", 0.875, 0.875, 0.307], ["Ga", 0.0, 0.0, 0.2631], ["Ga", 0.25, 0.25, 0.2631], ["Ga", 0.0, 0.5, 0.2631], ["Ga", 0.25, 0.75, 0.2631], ["Ga", 0.5, 0.0, 0.2631], ["Ga", 0.75, 0.25, 0.2631], ["Ga", 0.5, 0.5, 0.2631], ["Ga", 0.75, 0.75, 0.2631], ["As", 0.125, 0.375, 0.2193], ["As", 0.375, 0.125, 0.2193], ["As", 0.125, 0.875, 0.2193], ["As", 0.375, 0.625, 0.2193], ["As", 0.625, 0.375, 0.2193], ["As", 0.875, 0.125, 0.2193], ["As", 0.625, 0.875, 0.2193], ["As", 0.875, 0.625, 0.2193], ["Ga", 0.0, 0.25, 0.1754], ["Ga", 0.25, 0.0, 0.1754], ["Ga", 0.0, 0.75, 0.1754], ["Ga", 0.25, 0.5, 0.1754], ["Ga", 0.5, 0.25, 0.1754], ["Ga", 0.75, 0.0, 0.1754], ["Ga", 0.5, 0.75, 0.1754], ["Ga", 0.75, 0.5, 0.1754], ["As", 0.125, 0.125, 0.1316], ["As", 0.375, 0.375, 0.1316], ["As", 0.125, 0.625, 0.1316], ["As", 0.375, 0.875, 0.1316], ["As", 0.625, 0.125, 0.1316], ["As", 0.875, 0.375, 0.1316], ["As", 0.625, 0.625, 0.1316], ["As", 0.875, 0.875, 0.1316], ["Ga", 0.0065, 0.9976, 0.0868], ["Ga", 0.2576, 0.2438, 0.0881], ["Ga", 0.0059, 0.4996, 0.0863], ["Ga", 0.2445, 0.7522, 0.0875], ["Ga", 0.5055, 0.9932, 0.0883], ["Ga", 0.758, 0.2473, 0.0866], ["Ga", 0.5021, 0.4985, 0.0872], ["Ga", 0.7526, 0.7453, 0.0872], ["As", 0.1363, 0.3665, 0.0441], ["As", 0.3855, 0.1179, 0.0427], ["As", 0.1312, 0.879, 0.039], ["As", 0.3695, 0.6241, 0.0457], ["As", 0.639, 0.3814, 0.0408], ["As", 0.8868, 0.1223, 0.0423], ["As", 0.6212, 0.8617, 0.044], ["As", 0.8912, 0.638, 0.0405], ["Ga", 0.0135, 0.2504, 0.9976], ["Ga", 0.2905, 0.9737, 0.9964], ["Ga", 0.9746, 0.7984, 0.992], ["Ga", 0.2545, 0.4957, 0.0013], ["Ga", 0.5426, 0.2168, 0.0052], ["Ga", 0.7531, 0.9889, 0.0061], ["Ga", 0.4812, 0.7468, 0.9994], ["Ga", 0.804, 0.4847, 0.9997], ["Ta", 0.4028, 0.4349, 0.7485], ["O", 0.2719, 0.5485, 0.7498], ["Ta", 0.0707, 0.0568, 0.8182], ["O", 0.6773, 0.048, 0.5139], ["O", 0.7701, 0.7906, 0.7297], ["O", 0.0646, 0.2166, 0.8385], ["O", 0.08, 0.3093, 0.7303], ["O", 0.4502, 0.0696, 0.7469], ["O", 0.0223, 0.9029, 0.7872], ["O", 0.1777, 0.745, 0.7555], ["O", 0.6571, 0.414, 0.8548], ["O", 0.0255, 0.4719, 0.5326], ["La", 0.8546, 0.8784, 0.8967], ["O", 0.3661, 0.4477, 0.9611], ["O", 0.338, 0.2319, 0.6048], ["Ta", 0.2949, 0.5209, 0.9123], ["Ta", 0.677, 0.7944, 0.6175], ["La", 0.408, 0.6173, 0.6258], ["O", 0.9021, 0.3018, 0.6728], ["La", 0.22, 0.1721, 0.9017], ["O", 0.8495, 0.1221, 0.5602], ["O", 0.9625, 0.9619, 0.6711], ["O", 0.4488, 0.0478, 0.8981], ["O", 0.7546, 0.8177, 0.4918], ["O", 0.1962, 0.5329, 0.588], ["La", 0.2642, 0.1651, 0.7309], ["O", 0.4675, 0.1243, 0.665], ["La", 0.8045, 0.5905, 0.8363], ["O", 0.2271, 0.0698, 0.7978], ["O", 0.1959, 0.746, 0.8395], ["O", 0.1682, 0.0896, 0.5488], ["O", 0.0907, 0.2722, 0.5936], ["La", 0.533, 0.7998, 0.9013], ["La", 0.3774, 0.7197, 0.7924], ["O", 0.264, 0.5239, 0.6682], ["O", 0.1443, 0.1361, 0.6609], ["La", 0.1109, 0.4091, 0.8028], ["O", 0.6603, 0.9446, 0.6478], ["O", 0.7156, 0.7348, 0.8786], ["O", 0.6144, 0.6469, 0.4595], ["La", 0.1004, 0.3941, 0.6598], ["O", 0.6446, 0.0964, 0.9826], ["O", 0.537, 0.3466, 0.7777], ["O", 0.9096, 0.3693, 0.9853], ["La", 0.5871, 0.4624, 0.9391], ["O", 0.8918, 0.0356, 0.8386], ["O", 0.123, 0.9981, 0.871], ["Ta", 0.196, 0.1486, 0.6015], ["O", 0.9431, 0.7541, 0.8461], ["O", 0.8003, 0.1187, 0.7143], ["O", 0.0086, 0.5925, 0.7932], ["La", 0.204, 0.8571, 0.5444], ["O", 0.7287, 0.2697, 0.4913], ["La", 0.7487, 0.4391, 0.6394], ["O", 0.662, 0.2462, 0.6548], ["O", 0.4438, 0.4692, 0.8869], ["Ta", 0.8001, 0.9475, 0.5235], ["O", 0.1668, 0.5484, 0.9536], ["Ta", 0.042, 0.5711, 0.5769], ["Ta", 0.2076, 0.6483, 0.7041], ["La", 0.1975, 0.8369, 0.9116], ["O", 0.2233, 0.024, 0.9477], ["O", 0.3316, 0.6768, 0.9019], ["O", 0.2103, 0.3225, 0.489], ["O", 0.1992, 0.9621, 0.614], ["Ta", 0.1281, 0.9439, 0.6665], ["O", 0.5476, 0.6592, 0.9575], ["La", 0.4597, 0.912, 0.69], ["O", 0.0575, 0.5675, 0.7015], ["O", 0.4098, 0.3196, 0.7071], ["O", 0.6711, 0.1014, 0.7915], ["O", 0.121, 0.5823, 0.4561], ["La", 0.4692, 0.0545, 0.8184], ["O", 0.682, 0.1814, 0.8858], ["La", 0.8183, 0.97, 0.7682], ["O", 0.3822, 0.8538, 0.9713], ["Ta", 0.0677, 0.7457, 0.8048], ["O", 0.9417, 0.9852, 0.4945], ["O", 0.5192, 0.4133, 0.6257], ["O", 0.4409, 0.523, 0.4924], ["O", 0.3444, 0.741, 0.5717], ["O", 0.288, 0.3317, 0.778], ["O", 0.8422, 0.3289, 0.7665], ["La", 0.9118, 0.7033, 0.6854], ["O", 0.4316, 0.2488, 0.85], ["La", 0.5984, 0.2009, 0.7277], ["O", 0.7647, 0.3416, 0.5748], ["O", 0.5744, 0.185, 0.5774], ["La", 0.2489, 0.5103, 0.5097], ["O", 0.5053, 0.5545, 0.7248], ["O", 0.5764, 0.7308, 0.6612], ["O", 0.9265, 0.3694, 0.4595], ["La", 0.4881, 0.7371, 0.512], ["O", 0.1109, 0.776, 0.6705], ["O", 0.6697, 0.6238, 0.7839], ["Ta", 0.5867, 0.1054, 0.9224], ["O", 0.0491, 0.7298, 0.562], ["O", 0.1012, 0.1353, 0.4599], ["La", 0.8183, 0.2368, 0.8365], ["La", 0.809, 0.0802, 0.6395], ["O", 0.0211, 0.7772, 0.9375], ["O", 0.7849, 0.8974, 0.5795], ["La", 0.0309, 0.2504, 0.5182], ["Ta", 0.9225, 0.2417, 0.7284], ["O", 0.5204, 0.2512, 0.9491], ["O", 0.0789, 0.2545, 0.944], ["O", 0.5848, 0.7262, 0.5771], ["O", 0.7997, 0.6919, 0.6262], ["O", 0.4542, 0.8562, 0.8364], ["Ta", 0.6405, 0.6688, 0.7305], ["O", 0.7831, 0.5123, 0.9432], ["O", 0.9572, 0.5168, 0.6239], ["O", 0.3372, 0.7389, 0.6812], ["O", 0.1908, 0.4361, 0.8778], ["O", 0.6636, 0.954, 0.9181], ["Ta", 0.5051, 0.2459, 0.6265], ["Ta", 0.5033, 0.39, 0.8357], ["O", 0.8533, 0.899, 0.9743], ["O", 0.747, 0.5687, 0.6985], ["O", 0.5234, 0.7954, 0.7443], ["O", 0.9835, 0.1176, 0.7649], ["O", 0.9204, 0.4195, 0.857], ["Ta", 0.7152, 0.2127, 0.5443], ["La", 0.99, 0.4462, 0.923], ["O", 0.4368, 0.9188, 0.4865], ["O", 0.243, 0.9649, 0.7065], ["O", 0.2712, 0.7291, 0.4915], ["O", 0.4249, 0.5202, 0.8085]]}, "structure_after_r2scan": {"lattice_angstrom": [[11.336, 0.0, 0.0], [0.0, 11.336, 0.0], [0.0, 0.0, 32.311]], "sites_fractional": [["Ga", 0.0006, 0.019, 0.4401], ["Ga", 0.2128, 0.2414, 0.4407], ["Ga", 0.0006, 0.4858, 0.4331], ["Ga", 0.2079, 0.7088, 0.4376], ["Ga", 0.4815, 0.9819, 0.4385], ["Ga", 0.7805, 0.2966, 0.4395], ["Ga", 0.5081, 0.5248, 0.4408], ["Ga", 0.7253, 0.7396, 0.4406], ["As", 0.1257, 0.3697, 0.3883], ["As", 0.3701, 0.1311, 0.4011], ["As", 0.1149, 0.8725, 0.3992], ["As", 0.3679, 0.6257, 0.3939], ["As", 0.623, 0.3843, 0.3979], ["As", 0.8636, 0.1298, 0.3966], ["As", 0.6226, 0.878, 0.3945], ["As", 0.8692, 0.6274, 0.3981], ["Ga", 0.9946, 0.2439, 0.3502], ["Ga", 0.2488, 0.9985, 0.3541], ["Ga", 0.9955, 0.7494, 0.3524], ["Ga", 0.2516, 0.4992, 0.3493], ["Ga", 0.5004, 0.2505, 0.3536], ["Ga", 0.7488, 0.0019, 0.3511], ["Ga", 0.4966, 0.7496, 0.3511], ["Ga", 0.7483, 0.5031, 0.3518], ["As", 0.125, 0.125, 0.307], ["As", 0.375, 0.375, 0.307], ["As", 0.125, 0.625, 0.307], ["As", 0.375, 0.875, 0.307], ["As", 0.625, 0.125, 0.307], ["As", 0.875, 0.375, 0.307], ["As", 0.625, 0.625, 0.307], ["As", 0.875, 0.875, 0.307], ["Ga", 0.0, 0.0, 0.2631], ["Ga", 0.25, 0.25, 0.2631], ["Ga", 0.0, 0.5, 0.2631], ["Ga", 0.25, 0.75, 0.2631], ["Ga", 0.5, 0.0, 0.2631], ["Ga", 0.75, 0.25, 0.2631], ["Ga", 0.5, 0.5, 0.2631], ["Ga", 0.75, 0.75, 0.2631], ["As", 0.125, 0.375, 0.2193], ["As", 0.375, 0.125, 0.2193], ["As", 0.125, 0.875, 0.2193], ["As", 0.375, 0.625, 0.2193], ["As", 0.625, 0.375, 0.2193], ["As", 0.875, 0.125, 0.2193], ["As", 0.625, 0.875, 0.2193], ["As", 0.875, 0.625, 0.2193], ["Ga", 0.0, 0.25, 0.1754], ["Ga", 0.25, 0.0, 0.1754], ["Ga", 0.0, 0.75, 0.1754], ["Ga", 0.25, 0.5, 0.1754], ["Ga", 0.5, 0.25, 0.1754], ["Ga", 0.75, 0.0, 0.1754], ["Ga", 0.5, 0.75, 0.1754], ["Ga", 0.75, 0.5, 0.1754], ["As", 0.125, 0.125, 0.1316], ["As", 0.375, 0.375, 0.1316], ["As", 0.125, 0.625, 0.1316], ["As", 0.375, 0.875, 0.1316], ["As", 0.625, 0.125, 0.1316], ["As", 0.875, 0.375, 0.1316], ["As", 0.625, 0.625, 0.1316], ["As", 0.875, 0.875, 0.1316], ["Ga", 0.0055, 0.9979, 0.0866], ["Ga", 0.2571, 0.244, 0.0881], ["Ga", 0.0044, 0.5006, 0.0862], ["Ga", 0.2436, 0.7527, 0.0873], ["Ga", 0.5049, 0.9932, 0.088], ["Ga", 0.7566, 0.2484, 0.0866], ["Ga", 0.5006, 0.4991, 0.087], ["Ga", 0.7524, 0.7453, 0.0868], ["As", 0.1324, 0.3654, 0.0448], ["As", 0.3841, 0.1187, 0.0426], ["As", 0.1294, 0.8785, 0.0388], ["As", 0.3652, 0.6218, 0.0457], ["As", 0.6364, 0.3823, 0.0409], ["As", 0.8826, 0.1212, 0.0427], ["As", 0.6177, 0.859, 0.0437], ["As", 0.8903, 0.6381, 0.0399], ["Ga", 0.0064, 0.2516, 0.9985], ["Ga", 0.2887, 0.9748, 0.9966], ["Ga", 0.9729, 0.7973, 0.9908], ["Ga", 0.247, 0.4949, 0.0014], ["Ga", 0.5408, 0.2182, 0.0052], ["Ga", 0.7499, 0.9865, 0.0061], ["Ga", 0.4755, 0.7448, 0.9992], ["Ga", 0.7979, 0.4854, 0.9999], ["Ta", 0.3985, 0.4323, 0.7467], ["O", 0.2721, 0.5539, 0.7479], ["Ta", 0.0661, 0.0563, 0.8188], ["O", 0.6683, 0.0516, 0.5091], ["O", 0.7618, 0.787, 0.7292], ["O", 0.0636, 0.2163, 0.8407], ["O", 0.0608, 0.2996, 0.7299], ["O", 0.446, 0.0637, 0.7462], ["O", 0.0214, 0.9104, 0.7847], ["O", 0.1621, 0.7393, 0.7541], ["O", 0.6434, 0.4133, 0.8556], ["O", 0.0073, 0.4619, 0.5305], ["La", 0.847, 0.8732, 0.8962], ["O", 0.3565, 0.4465, 0.9608], ["O", 0.3317, 0.2286, 0.5994], ["Ta", 0.2838, 0.5218, 0.9126], ["Ta", 0.6665, 0.8011, 0.6168], ["La", 0.4058, 0.6082, 0.6268], ["O", 0.8872, 0.2847, 0.6708], ["La", 0.2107, 0.1769, 0.9023], ["O", 0.8381, 0.1271, 0.5555], ["O", 0.9593, 0.9673, 0.6665], ["O", 0.4539, 0.0407, 0.8978], ["O", 0.7499, 0.8193, 0.4909], ["O", 0.1599, 0.5146, 0.5917], ["La", 0.2628, 0.1634, 0.7272], ["O", 0.4417, 0.1158, 0.6628], ["La", 0.7911, 0.5876, 0.8346], ["O", 0.2161, 0.0744, 0.7943], ["O", 0.1712, 0.7452, 0.8401], ["O", 0.1575, 0.0742, 0.5483], ["O", 0.0813, 0.2598, 0.5919], ["La", 0.5257, 0.804, 0.9017], ["La", 0.3619, 0.7163, 0.7935], ["O", 0.2567, 0.5143, 0.6684], ["O", 0.1455, 0.1327, 0.6591], ["La", 0.1018, 0.4036, 0.8033], ["O", 0.6462, 0.9471, 0.6481], ["O", 0.7027, 0.7302, 0.8787], ["O", 0.609, 0.6424, 0.4591], ["La", 0.0837, 0.3884, 0.6576], ["O", 0.6423, 0.0971, 0.9837], ["O", 0.526, 0.342, 0.7778], ["O", 0.9014, 0.3683, 0.9859], ["La", 0.58, 0.4625, 0.9372], ["O", 0.8906, 0.0295, 0.8437], ["O", 0.1284, 0.9986, 0.8701], ["Ta", 0.1921, 0.1409, 0.5998], ["O", 0.9062, 0.7689, 0.8335], ["O", 0.7921, 0.1014, 0.7145], ["O", 0.9996, 0.5874, 0.7939], ["La", 0.1904, 0.8423, 0.5464], ["O", 0.705, 0.2799, 0.49], ["La", 0.732, 0.4275, 0.6407], ["O", 0.6464, 0.2357, 0.6563], ["O", 0.4301, 0.4676, 0.8863], ["Ta", 0.7905, 0.9533, 0.5215], ["O", 0.157, 0.5487, 0.9544], ["Ta", 0.0126, 0.5589, 0.5756], ["Ta", 0.199, 0.6424, 0.702], ["La", 0.1948, 0.84, 0.9124], ["O", 0.2208, 0.0271, 0.9485], ["O", 0.3226, 0.6774, 0.9013], ["O", 0.2046, 0.323, 0.4901], ["O", 0.2029, 0.9538, 0.6141], ["Ta", 0.1234, 0.9396, 0.6655], ["O", 0.5382, 0.6575, 0.9568], ["La", 0.4505, 0.9087, 0.6897], ["O", 0.0486, 0.5625, 0.6991], ["O", 0.4114, 0.3147, 0.7058], ["O", 0.6625, 0.0913, 0.7945], ["O", 0.1164, 0.5807, 0.4564], ["La", 0.4562, 0.0524, 0.8187], ["O", 0.6847, 0.1798, 0.8871], ["La", 0.81, 0.9568, 0.7735], ["O", 0.3786, 0.8544, 0.9715], ["Ta", 0.0527, 0.7453, 0.8017], ["O", 0.9337, 0.9901, 0.4927], ["O", 0.5081, 0.4061, 0.6249], ["O", 0.4263, 0.5214, 0.49], ["O", 0.3268, 0.6973, 0.5673], ["O", 0.2765, 0.3337, 0.7736], ["O", 0.8047, 0.3195, 0.7605], ["La", 0.9001, 0.6984, 0.6831], ["O", 0.4175, 0.2465, 0.8502], ["La", 0.596, 0.1949, 0.7299], ["O", 0.7468, 0.3401, 0.5748], ["O", 0.5661, 0.1755, 0.5781], ["La", 0.2377, 0.5132, 0.5133], ["O", 0.501, 0.5475, 0.7207], ["O", 0.5723, 0.7284, 0.6613], ["O", 0.9191, 0.3625, 0.4582], ["La", 0.4778, 0.7303, 0.5108], ["O", 0.1005, 0.7728, 0.6699], ["O", 0.6607, 0.616, 0.7816], ["Ta", 0.5878, 0.1039, 0.9231], ["O", 0.0358, 0.7164, 0.56], ["O", 0.1025, 0.1325, 0.4581], ["La", 0.8128, 0.2289, 0.8345], ["La", 0.7997, 0.0808, 0.6385], ["O", 0.0161, 0.7764, 0.9356], ["O", 0.7696, 0.908, 0.5783], ["La", 0.0256, 0.2388, 0.5175], ["Ta", 0.9036, 0.2326, 0.7282], ["O", 0.518, 0.2499, 0.9491], ["O", 0.0703, 0.256, 0.9449], ["O", 0.5655, 0.7412, 0.5774], ["O", 0.7939, 0.7024, 0.6227], ["O", 0.4382, 0.8547, 0.8369], ["Ta", 0.6305, 0.6661, 0.7287], ["O", 0.7767, 0.5119, 0.9434], ["O", 0.93, 0.5047, 0.6237], ["O", 0.3252, 0.736, 0.6774], ["O", 0.1792, 0.4383, 0.8778], ["O", 0.6643, 0.9516, 0.9212], ["Ta", 0.4917, 0.2376, 0.6264], ["Ta", 0.491, 0.3881, 0.8359], ["O", 0.8538, 0.9, 0.9749], ["O", 0.7384, 0.5678, 0.6959], ["O", 0.5087, 0.7864, 0.7442], ["O", 0.9521, 0.1272, 0.7735], ["O", 0.9098, 0.4149, 0.8555], ["Ta", 0.6998, 0.2145, 0.5422], ["La", 0.98, 0.4427, 0.9225], ["O", 0.4398, 0.9116, 0.4842], ["O", 0.2331, 0.96, 0.7073], ["O", 0.2609, 0.7347, 0.4903], ["O", 0.4153, 0.5172, 0.807]]}, "definitions": "The barrier for holes is the channel's valence edge less the insulator's, and that for electrons is the insulator's conduction edge less the channel's. By our own rule, the glass's valence edge passes over one filled level for every 20 anions, which in oxides usually puts it 0.2 to 0.7 eV under the highest, and with nitrogen can put it further. Its conduction edge passes over up to as many empty levels that are spread over fewer than ten atoms.", "run_times": ["r²SCAN and HSE06 on the channel's crystal in our DFT code (8 atoms): 46 s on 16 vCPUs (Intel Xeon).", "melt, quench and vibrations of the glass with PET-MAD, 6 runs (93 atoms): 707 to 1,874 s each on 4 vCPUs (AMD EPYC, Intel Xeon).", "r²SCAN relaxation of the glass in our DFT code, 6 runs (93 atoms): 169 to 746 s each on 16 vCPUs (AMD EPYC, Intel Xeon).", "levels of the glass in our DFT code, once with HSE06 and twice with dielectric-dependent PBE0, 6 runs (93 atoms): 213 to 417 s each on 16 vCPUs (AMD EPYC, Intel Xeon).", "melt and quench of the insulator on the channel with PET-MAD, 10 runs (216 atoms): 436 to 1,145 s each on 16 vCPUs (AMD EPYC, Intel Xeon).", "r²SCAN relaxation of the stack in our DFT code, 10 runs (216 atoms): 222 to 1,142 s each on 16 vCPUs (AMD EPYC, Intel Xeon)."]}